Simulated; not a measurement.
{"formula": "CsCdHSe2", "space_group": "Cmme", "property": "spin–orbit splittings at the band edges", "method": {"name": "r²SCAN with spin–orbit coupling", "program": "dft", "known_error": "In our tests on 11 semiconductors with no atom heavier than tellurium, r²SCAN's split-off energies were typically 5% under the measured ones (in Carrier and Wei, arXiv:cond-mat/0403409), while its gaps are usually too narrow, and its spin splittings have had only one test against measurement (Sakano et al., arXiv:1205.3005)."}, "notes": ["The bands, and so the gap, were made self-consistent with spin–orbit coupling, with no atom moved.", "The crystal has an inversion, which with time reversal keeps every level twofold, so no band's spins are split.", "Coordinates of k are in the reciprocal axes of the conventional cell.", "The remaining notes are on the crystal's structure and ground state.", "The gap in r²SCAN+rVV10 is typically 20 to 30% too narrow, by our tests."], "values": {"r²SCAN_gap_without_the_coupling_eV": 2.59, "r²SCAN_gap_with_the_coupling_eV": 2.55, "valence_top_at": "near k = (0.25, 0, 0)", "conduction_bottom_at": "Γ", "valence_spin_splitting_meV": 0, "valence_spin_splitting_coefficient_α_eV_Å": 0, "conduction_spin_splitting_meV": 0, "conduction_spin_splitting_coefficient_α_eV_Å": 0}, "structure": {"cell": {"a": 6.69, "b": 14.065, "c": 5.688}, "sites": [["Cs", "4g", 0, 0.25, 0.2335], ["Cd", "4a", 0.25, 0, 0], ["H", "4d", 0, 0, 0.5], ["Se", "8m", 0, 0.0931, 0.7171]], "relaxed_in": "r²SCAN+rVV10", "starting_structure": "a calculated one from the Alexandria database"}, "ground_state": {"method": "r²SCAN+rVV10", "program": "dft", "energy_above_hull_meV_per_atom": 57, "magnetic_order": "none"}, "notes_on_the_results": {"notes": ["Without the coupling, neither edge is a threefold level that lies clear of the other bands, so no split-off energy is given."]}, "run_times": {"this_property": ["r²SCAN single point, 2 runs (10 atoms): 9 s (36 k-points) and 18 s (160 k-points) on 4 vCPUs (Intel Xeon).", "r²SCAN single point with band energies, 3 runs (10 atoms, 36 k-points): from 12 s (bands at 10 k-points) to 35 s (bands at 64 k-points) on 4 vCPUs (Intel Xeon), summing to 62 s.", "r²SCAN+SOC single point with band energies (10 atoms, 36 k-points, with a search for the band edges over many further k-points): 11 s on 16 vCPUs (Intel Xeon).", "Together these used 8.9 vCPU-minutes."]}}